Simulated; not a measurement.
{"formula": "Al4(P2S6)3", "space_group": "C2", "property": "relaxed structure and formation energy", "method": {"name": "r²SCAN+rVV10", "program": "dft", "known_error": "On layered crystals in our tests, it missed measured formation enthalpies by 0.08 eV per atom and volumes by 1.9% on average. Its competing phases and elements may have used one too. Put on one zero, their energies agreed within 0.13 meV per atom in nine of ten, but about one magnetic run in fifty ended in another state."}, "notes": ["A learned potential took the relaxation's first steps, and DFT finished it. No distortion of lower symmetry was looked for, except any that an order of spins or orbitals brings, so the crystal may be unstable against one.", "The hull is built from a list of measured and predicted phases of these elements, in the same method. Most of those were relaxed by a learned potential and then loosely by DFT, which in a few left the potential's cell as it was.", "A label such as Al1 counts that element's sites, in the structure's order.", "The formation energy is relative to fcc Al, black P (measured enthalpies usually start from red P or else from white P, which lies higher) and orthorhombic S₈.", "Our list of phases has no other structure of this formula, so none was compared.", "The gap in r²SCAN+rVV10 is typically 20 to 30% too narrow, by our tests."], "caution": "Some of these results are doubtful; see the notes after them.", "structure": {"cell": {"a": 17.579, "b": 10.152, "c": 6.72, "beta": 106.93}, "sites": [["Al", "2a", 0, 0, 0], ["Al", "2a", 0, 0.3489, 0], ["Al", "4c", 0.1741, 0.5222, 0.0011], ["P", "4c", 0.015, 0.6827, 0.1686], ["P", "4c", 0.1462, 0.1757, 0.8327], ["P", "4c", 0.1881, 0.1874, 0.1693], ["S", "4c", 0.08, 0.8466, 0.2535], ["S", "4c", 0.0773, 0.0158, 0.7556], ["S", "4c", 0.0784, 0.1773, 0.2327], ["S", "4c", 0.0853, 0.5127, 0.2326], ["S", "4c", 0.087, 0.6712, 0.7557], ["S", "4c", 0.0859, 0.3555, 0.7675], ["S", "4c", 0.246, 0.3584, 0.2469], ["S", "4c", 0.2467, 0.1782, 0.7478], ["S", "4c", 0.2485, 0.5214, 0.7483]], "relaxed_in": "r²SCAN+rVV10", "before_relaxation": {"source": "a calculated one from the Materials Project", "space_group": "C2", "cell": {"a": 17.802, "b": 10.273, "c": 7.262, "beta": 105.64}, "sites": [["Al", "2a", 0, 0, 0], ["Al", "2a", 0, 0.3487, 0], ["Al", "4c", 0.1742, 0.5219, 0.0009], ["P", "4c", 0.0129, 0.6817, 0.1559], ["P", "4c", 0.1475, 0.1754, 0.8449], ["P", "4c", 0.1861, 0.188, 0.1564], ["S", "4c", 0.0748, 0.8465, 0.2382], ["S", "4c", 0.0774, 0.0189, 0.7714], ["S", "4c", 0.0766, 0.1765, 0.2149], ["S", "4c", 0.0833, 0.5138, 0.2145], ["S", "4c", 0.0882, 0.6666, 0.7712], ["S", "4c", 0.0892, 0.3556, 0.7863], ["S", "4c", 0.2412, 0.3592, 0.231], ["S", "4c", 0.2471, 0.1733, 0.763], ["S", "4c", 0.2493, 0.5259, 0.7631]]}}, "values": {"formation_energy_eV_per_atom": -0.632, "energy_above_hull_meV_per_atom": 0, "cohesive_energy_eV_per_atom": 3.9, "band_gap_eV": 2.55, "density_g_per_cm3": 2.52, "volume_Å3_per_atom": 20.49, "magnetic_order": "none", "dimensions_of_bonding": 2, "is_polar": true, "nearest_neighbours_Å": {"P–S": 2.0, "Al–S": 2.42}, "neighbours": {"Al1, Al2 and Al3": "6 S at 2.42 to 2.52 Å [AlS₆ octahedron, angles 81 to 101°]", "P1, P2 and P3": "3 S at 2.00 to 2.10 Å and 1 P at 2.17 Å", "S1, S2, S5, S7, S8 and S9": "1 P at 2.00 to 2.01 Å and 1 Al at 2.42 to 2.43 Å (P–S–Al 100 to 107°)", "S3, S4 and S6": "1 P at 2.09 to 2.10 Å and 2 Al at 2.47 to 2.52 Å"}, "shortest_distances_of_other_pairs_Å": {"Al–Al": 3.53}, "lowest_mixture_of_other_formulas": [{"formula": "AlPS4", "space_group": "P2_1/c", "share_of_atoms": 0.857, "formation_energy_eV_per_atom": -0.689, "structure_is_by_analogy": true}, {"formula": "PS", "space_group": "P2_1/c", "share_of_atoms": 0.143, "formation_energy_eV_per_atom": -0.182, "structure_is_by_analogy": true}], "energy_above_that_mixture_meV_per_atom": -16}, "notes_on_the_results": {"notes": ["Through their 6 S, Al1 and Al3 each share an edge with 1 Al, and corners with 6 P. Through its 6 S, Al2 shares edges with 3 Al, and corners with 6 P. Through its 3 S, each P shares corners with 4 Al.", "The strongest bonds, judged by their lengths, form layers, and the shortest contact between those is S–S at 3.71 Å.", "The AlPS₄ in the mixture lies 23 meV per atom below a measured form, which is in space group P222 (COD 1528186).", "The PS in the mixture lies 24 meV per atom below a measured form, which is in space group C2/c (COD 2106562).", "No moments survive from a start with parallel spins.", "Whether the band gap is direct is left open, since the calculated cell is nearly 3 copies of a smaller one, whose bands it folds together."]}, "run_times": {"relaxation_and_ground_state": ["The learned potential PET-MAD, first guess at the structure, which DFT may not use (28 atoms): 17 s on 4 vCPUs (AMD EPYC).", "r²SCAN+rVV10 single point (28 atoms, 24 k-points, spin-polarised): 69 s on 4 vCPUs (Intel Xeon Platinum 8175M).", "r²SCAN+rVV10 relaxation, 2 runs (28 atoms): 18 s (60 k-points, 2 steps) and 22 s (24 k-points, 9 steps) on 16 vCPUs (AMD EPYC).", "r²SCAN+rVV10 single point with band energies, 2 runs (28 atoms, 24 k-points): 14 s (bands at 17 k-points) and 24 s (bands at 67 k-points) on 16 vCPUs (AMD EPYC).", "Together these used 27 vCPU-minutes."]}}